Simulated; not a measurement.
{"material": "amorphous Hf₉₄Nb₆ oxide", "nominal_atomic_percent": {"Hf": 31.02, "Nb": 1.98, "O": 67.0}, "how_its_cells_were_made": "The learned potential PET-MAD-S 1.6 cooled 6 melts of about 100 atoms (starting temperature 4200 to 4500 K) at 92 to 99 K/ps, with its pressure corrected to DFT's, to 45% of their starting temperature, and then to 300 K in a few ps. VASP, in r²SCAN+rVV10 without spin, then relaxed each glass's atoms and volume at 0 K. Springs kept the hot anions from pairing. So fast a quench leaves more disorder than a real glass has, and the composition may really crystallise or unmix.", "cell": "Number 5 of 6. One cell's values scatter about the glass's.", "atoms_in_the_cell": {"Hf": 31, "Nb": 2, "O": 67}, "structure": {"method": "A learned potential's quench, last relaxed in r²SCAN+rVV10 by our DFT code.", "cubic_cell_side_angstrom": 10.609, "positions_angstrom": {"Hf": [[7.32, 6.47, 4.51], [4.93, 7.66, 2.47], [10.59, 9.95, 9.06], [8.48, 0.58, 5.26], [3.68, 6.67, 10.27], [5.44, 9.27, 5.44], [2.23, 3.78, 10.19], [4.96, 1.56, 6.64], [1.64, 0.64, 6.52], [5.33, 4.21, 2.0], [0.09, 1.52, 1.09], [8.03, 3.5, 5.73], [0.5, 9.69, 3.99], [2.6, 4.1, 6.32], [8.27, 8.27, 7.27], [3.51, 1.57, 3.47], [9.06, 4.74, 2.32], [3.65, 9.46, 8.28], [8.07, 5.19, 9.51], [5.28, 3.6, 9.13], [0.78, 6.75, 8.62], [5.12, 0.73, 0.5], [7.78, 1.05, 9.15], [5.18, 6.22, 7.22], [7.94, 9.27, 2.63], [7.67, 1.88, 2.42], [10.5, 5.91, 5.35], [10.1, 7.4, 1.24], [6.63, 8.35, 10.3], [2.35, 9.74, 1.23], [2.71, 7.47, 5.12]], "Nb": [[2.15, 4.81, 2.73], [10.18, 3.03, 8.2]], "O": [[4.39, 3.48, 7.08], [3.75, 5.75, 5.87], [0.44, 2.91, 10.05], [0.37, 5.63, 2.28], [8.93, 4.97, 4.34], [1.52, 0.58, 2.76], [4.58, 0.54, 4.82], [7.23, 3.92, 2.64], [9.39, 2.96, 1.64], [9.91, 5.3, 8.73], [8.86, 6.94, 5.86], [8.51, 3.21, 9.24], [6.03, 9.29, 1.53], [7.43, 9.72, 6.08], [4.01, 2.49, 10.36], [6.51, 5.0, 8.2], [1.69, 3.19, 1.57], [7.15, 0.31, 3.6], [3.56, 4.99, 1.11], [5.09, 7.66, 8.87], [4.02, 8.57, 4.04], [8.66, 7.11, 2.88], [9.17, 9.4, 4.25], [10.24, 8.17, 7.7], [8.68, 1.94, 7.15], [8.83, 5.78, 0.65], [2.6, 2.19, 5.41], [1.41, 4.57, 4.54], [2.04, 9.64, 5.28], [6.63, 4.95, 5.64], [3.67, 3.64, 3.37], [7.78, 7.24, 8.97], [0.22, 8.13, 10.15], [1.19, 0.12, 0.01], [3.97, 8.17, 6.57], [8.64, 9.98, 8.36], [3.75, 10.04, 10.22], [6.42, 7.45, 6.26], [8.46, 8.59, 0.75], [3.3, 0.88, 7.67], [6.05, 1.92, 8.41], [7.04, 1.5, 0.48], [6.32, 10.22, 9.7], [3.88, 5.08, 8.97], [5.56, 6.89, 0.62], [3.86, 0.19, 2.02], [2.6, 7.67, 8.9], [1.39, 6.09, 6.73], [1.64, 9.72, 7.91], [1.64, 3.67, 8.03], [6.69, 1.99, 5.7], [5.72, 5.92, 3.13], [9.95, 4.06, 6.52], [0.35, 1.28, 7.94], [1.63, 5.7, 10.24], [0.69, 8.75, 2.15], [5.29, 10.19, 7.21], [9.25, 0.42, 2.13], [3.02, 6.38, 3.29], [8.72, 2.37, 4.23], [6.27, 4.29, 0.13], [6.52, 8.28, 3.84], [10.55, 0.59, 5.33], [5.36, 2.12, 2.3], [3.25, 7.94, 1.23], [0.74, 7.56, 4.57], [9.51, 0.83, 10.15]]}}, "density": {"method": "The volume that VASP's r²SCAN+rVV10 gave after the learned potential's quench.", "known_error": "It was 4% from the measured density (root mean square) in 45 oxide glasses and dense films.", "g_per_cm3": 9.44}, "thermal_conductivity": {"method": "Calculated by the harmonic theory of Allen and Feldman, in r²SCAN+rVV10 without spin, by our plane-wave PAW DFT code. That relaxed the cell's atoms again at its volume, to 0.003 eV/Å, and found its force constants by perturbation theory, at 500 eV and Γ. They were interpolated to 4×4×4 wavevectors, with the long-ranged forces of the Born charges. A mode's diffusivity sums its couplings to the others by the heat flux, and we gave that sum's delta function a Gaussian's standard deviation of 1.1 meV, which is four spacings of the lower half of the modes. The modes have Bose–Einstein statistics, and the structure is frozen at every temperature. Anharmonicity, the long free paths of sound waves, any electrons' heat and a film's interfaces are left out.", "known_error": "It usually reads low, and it failed its check on films. For about 55 bulk oxide glasses at room temperature, it gave a median 0.8 of the measured value, and 0.65 to 1.1 for eight in ten. About a quarter of those were measured as diffusivities, which we multiplied by our own heat capacities. For 19 oxide and nitride films the median was 0.8 too, but that range was 0.5 to 1.6, and it predicted the changes between one laboratory's films no better than assuming none. In–Zn and In–Ga–Zn oxides read 0.45 to 0.75, and no oxide of Hf or Zr could be checked. Other temperatures are nearly unchecked, and the cold values can be much lower still, as Si₃N₄'s was at 100 K.", "at_300_k_w_per_m_k": 0.906, "along_x_y_and_z_at_300_k_w_per_m_k": [0.896, 0.924, 0.898], "by_temperature_w_per_m_k": {"100 K": 0.438, "150 K": 0.609, "200 K": 0.741, "250 K": 0.837, "300 K": 0.906, "400 K": 0.993, "500 K": 1.04, "600 K": 1.07}}, "dielectric_response": {"method": "Perturbation theory in r²SCAN+rVV10 by our DFT code, on a shifted 2×2×2 mesh, with the ions' part from the harmonic modes at Γ. One soft mode can dominate that part in a cell.", "known_error": "These weren't themselves checked against measurements. In 356 oxide cells both constants were a median 2% above those of a method in VASP, whose static constant erred by about 25% against measured oxides. That one was 1.6 to 1.8 times too high for five of nine films with much La or Zr, and only 0.4 to 0.6 of the four highest measured constants, those of Nb₂O₅, SrTa₂O₆, LaLuO₃ and a bismuth borate.", "electronic_dielectric_constant": 4.61, "static_dielectric_constant": 31.2, "mean_born_charges_e": {"Hf": 5.11, "Nb": 6.27, "O": -2.55}}, "run_times": ["r²SCAN+rVV10 relaxation, perturbation theory with a field and Allen–Feldman sums in our DFT code (100 atoms): 767 s on 16 vCPUs (AMD EPYC)."]}